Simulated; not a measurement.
{"formula": "SmPdSb", "space_group": "P6_3/mmc", "property": "band gap", "method": {"name": "HSE06, without phonons or spin–orbit coupling", "program": "our DFT code", "known_error": "In our tests HSE06 closed several narrow gaps, of up to 0.3 eV, and an optical one of 0.75 eV. A zero can also be false where the real crystal has a lower symmetry."}, "notes": ["The remaining notes are on the crystal's structure and ground state.", "A real form can lie above another if it is made at high pressure or temperature. DFT can also misrank two forms, as r²SCAN puts rutile above anatase, and hcp Co above bcc.", "Sm is calculated as trivalent, with its 4f electrons held in the core, so their moment and levels are left out. Its PAW file is pslibrary's, regenerated with an added f projector that was set by agreement with VASP.", "The ground state's values with spin–orbit coupling are our DFT code's without it, plus the changes that VASP finds in r²SCAN, since our DFT code can't add it with our PAW files that hold 4f electrons in the core."], "values": {"band_gap_eV": 0.0}, "structure": {"cell": {"a": 4.563, "c": 7.886}, "sites": [["Sm", "2a", 0, 0, 0], ["Pd", "2c", "1/3", "2/3", 0.25], ["Sb", "2d", "1/3", "2/3", 0.75]], "relaxed_in": "r²SCAN", "starting_structure": "a calculated one from the Materials Project"}, "ground_state": {"method": "r²SCAN", "program": "our DFT code", "energy_above_hull_meV_per_atom": 73, "band_gap_eV": 0.0, "band_gap_with_spin_orbit_eV": 0.0, "magnetic_order_without_4f_moments": "none"}, "notes_on_the_results": {"notes": ["The remaining notes are on the crystal's structure and ground state.", "The crystal lies 73 meV per atom above another structure of this formula, one built by analogy with a form of YPdSb, in space group F-43m."]}, "run_times": {"this_property": ["Our DFT code, HSE06 single point with band energies (6 atoms, 144 k-points, bands at 4 k-points): 2.1 min on 16 vCPUs (AMD EPYC)."]}}